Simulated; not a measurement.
{"formula": "CuMg(SO4)2", "space_group": "P2_1/c", "property": "altermagnetism and spin splitting", "method": {"name": "r²SCAN+U (U = 3 eV on Cu)", "program": "dft", "known_error": "Its classing of a given order agreed with a second analysis for all 137 antiferromagnets in our tests, and r²SCAN overstated the largest splitting by 40% in the one metal that we set against photoemission (Yang et al., arXiv:2405.12575)."}, "notes": ["These values belong to the calculated collinear order, which may well not be the real one, and another order would have others.", "A mean splitting is over a k-mesh with points where symmetry allows no splitting, which in our tests made it typically 5% too low, and can hide most of a small one.", "The remaining notes are on the crystal's structure and ground state.", "In our tests on ten oxides and oxychlorides of divalent Cu, the gap in r²SCAN with a U missed measured ones by 0.4 eV on average, and was from 1.0 too narrow to 0.4 too wide.", "r²SCAN+U can choose the wrong magnetic order, or give one to a crystal that really has none."], "caution": "Some of these results are doubtful; see the notes after them.", "values": {"is_altermagnet": true, "largest_spin_moment_within_a_sphere_μB": 0.75, "wave_type": "d", "mean_splitting_in_the_top_1_eV_of_filled_states_eV": 0.017, "mean_splitting_in_the_bottom_1_eV_of_empty_states_eV": 0.001, "largest_splitting_in_those_filled_states_eV": 0.157, "is_clearly_below_other_sorts_of_order": false, "best_other_order_less_best_altermagnet_meV_per_magnetic_atom": 0.0}, "structure": {"cell": {"a": 4.876, "b": 8.424, "c": 7.923, "beta": 121.84}, "sites": [["Cu", "2a", 0, 0, 0], ["Mg", "2d", 0.5, 0, 0.5], ["S", "4e", 0.1872, 0.1823, 0.7274], ["O", "4e", 0.1249, 0.638, 0.9444], ["O", "4e", 0.1922, 0.1382, 0.2444], ["O", "4e", 0.2393, 0.121, 0.9166], ["O", "4e", 0.4552, 0.1298, 0.7074]], "relaxed_in": "r²SCAN+U (U = 3 eV on Cu)", "starting_structure": "a calculated one from the Open Quantum Materials Database"}, "ground_state": {"method": "r²SCAN+U", "program": "dft", "energy_above_hull_meV_per_atom": 0, "magnetic_order": "antiferromagnetic"}, "notes_on_the_results": {"notes": ["In the calculated order, spins are parallel out to 4.88 Å, and opposed in all of the Cu–Cu pairs at 5.78 Å and in all at 6.07 Å. The real crystal's pattern can be another.", "It is an altermagnet, of d-wave type. No translation or inversion takes one spin's atoms to the other's, but a twofold screw rotation does. So the two spins' bands are split, with a sign that changes across two surfaces through Γ. Of the orders that were searched, the best that isn't an altermagnet lies within 0.5 meV per Cu of it, which is too close to rank. That compares the best order of each sort on the structure and k-points of the search's rougher runs, and so leaves out what each gains by relaxing. An order that alternates from cell to cell is no altermagnet. For each of the 7 distinct ways to double the cell, the one that is most like this order was also run, with no atom moved from this order's own relaxed structure. The lowest of those, which alternates across the (100) planes, lies within 0.5 meV per Cu of it, which is too close to rank. The energy that is given for the best other order counts the lowest of the doubled cells too.", "The splittings leave out spin–orbit coupling, and are between each band and the same band of the other spin at its k-point. The largest splitting found in the top 1 eV of the filled states is 0.16 eV, between −0.42 and −0.27 eV from the valence top, at a point near k = (0.08, 0.25, −0.42). Bands are paired in order of energy, which understates a splitting where they cross. Here k is in the reciprocal axes of the conventional cell."]}, "run_times": {"this_property": ["r²SCAN+U single point, 8 runs (spin-polarised): from 24 s (24 atoms, 96 k-points) to 50 s (48 atoms, 48 k-points) on 16 vCPUs (AMD EPYC), summing to 4.8 min."]}}